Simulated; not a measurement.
{"formula": "KGdSiS4", "space_group": "P2_1", "property": "orbital make-up of the electronic states", "method": {"name": "r²SCAN+rVV10, with Löwdin's projections of the states", "program": "our DFT code", "known_error": "In our tests on 61 crystals, our DFT code and VASP agreed within 0.05 eV on a centre and 1 point on a share nine times in ten, but another choice of orbitals often changes a share by 10 to 60% of itself, and typically moves a centre by 0.1 eV, or by 0.3 for an early metal's d and 0.7 for a metal's p."}, "notes": ["Our DFT code projects the states on free atoms' orbitals, made orthogonal by Löwdin's method, and our own script averages over energy, so counts and shares are approximate.", "A shell's centre is the mean energy of the middle 80% of its filled states, over all its element's atoms, and its marks are the means around their 10% and 90% points. Its count includes its share of the bonds, so a formally empty shell has one too.", "r²SCAN puts Gd's filled 4f states about 3 eV too high, and its empty ones too low.", "Energies are from the valence-band top, and states are counted down to −12 eV, or −17 for K 3p, Gd 5d, Si 3p and S 3p. A shell may have gaps between its marks, so its centre is a mean and needn't be a level. Weight in a distant band can pull a mark far out, and the centre too.", "The shares of the highest filled and the lowest empty state are means over any states that are degenerate with them. Those within 0.3 eV can differ, since a flatter band nearby can outweigh that state.", "The rest of the states lies in shells that aren't named, such as most elements' outer s, or in no orbital, as between the atoms. Most metals' empty p shells aren't projected on, so their neighbours' counts and shares take in part of that weight.", "The d shell of Gd is wide enough to take in part of the neighbours' states, so its weight in the filled states can be too high.", "These states are calculated without spin–orbit coupling, which would split Gd 4f.", "The remaining notes are on the crystal's structure and ground state.", "The gap in r²SCAN+rVV10 is typically 20 to 30% too narrow, by our tests.", "r²SCAN+rVV10 can choose the wrong magnetic order, or give one to a crystal that really has none."], "caution": "The crystal's structure or ground state is in some doubt; see the notes after the results.", "structure": {"cell": {"a": 6.402, "b": 6.585, "c": 8.503, "beta": 107.82}, "sites": [["K", "2a", 0.2299, 0, 0.4348], ["Gd", "2a", 0.2703, 0.9824, 0.949], ["Si", "2a", 0.2821, 0.5166, 0.1803], ["S", "2a", 0.0864, 0.5159, 0.3377], ["S", "2a", 0.0847, 0.5641, 0.932], ["S", "2a", 0.48, 0.2513, 0.2099], ["S", "2a", 0.4791, 0.2516, 0.773]], "relaxed_in": "r²SCAN+rVV10", "starting_structure": "a calculated one from the Open Quantum Materials Database"}, "values": {"filled_shells": {"K 3p": {"electrons_per_atom": 6.0, "centre_eV": -12.68, "lower_mark_eV": -12.8, "upper_mark_eV": -12.4}, "Gd 5d": {"electrons_per_atom": 1.7, "centre_eV": null, "lower_mark_eV": null, "upper_mark_eV": -0.7}, "Gd 4f": {"electrons_per_atom": 7.1, "centre_eV": -4.08, "lower_mark_eV": -4.1, "upper_mark_eV": -3.9}, "Si 3p": {"electrons_per_atom": 2.2, "centre_eV": null, "lower_mark_eV": null, "upper_mark_eV": -2.8}, "S 3p": {"electrons_per_atom": 4.7, "centre_eV": -1.82, "lower_mark_eV": -4.3, "upper_mark_eV": -0.4}}, "shares_within_0.3_eV_of_the_valence_band_top_percent": {"S 3p": 94, "Gd 5d": 3, "Gd 4f": 1, "the rest": 2}, "shares_within_0.3_eV_of_the_conduction_band_bottom_percent": {"Gd 4f": 95, "Gd 5d": 2, "S 3p": 1, "the rest": 2}, "shares_of_the_highest_filled_state_percent": {"S 3p": 94, "Gd 5d": 3, "Gd 4f": 1, "the rest": 3}, "shares_of_the_lowest_empty_state_percent": {"Gd 4f": 89, "Gd 5d": 6, "S 3p": 1, "Si 3p": 1, "the rest": 3}}, "ground_state": {"method": "r²SCAN+rVV10", "program": "our DFT code", "energy_above_hull_meV_per_atom": 0, "magnetic_order": "antiferromagnetic", "kind_of_order_is_decided_in_this_method": false}, "notes_on_the_results": {"notes": ["Part of Gd 5d lies far down, among the s bands, which pull its lower mark down to −11.9 eV, and can pull its centre too, which comes out at −3.20 eV, so neither is given as a value.", "Part of Si 3p lies far down, among the s bands, which pull its lower mark down to −12.0 eV, and can pull its centre too, which comes out at −6.46 eV, so neither is given as a value.", "The highest energy at which K 3p holds most of the states is −12.54 eV, and the next band begins 0.40 eV above that.", "The remaining notes are on the crystal's structure and ground state.", "The magnetic order is undecided, since the lowest states are too close to rank with confidence."]}, "run_times": {"this_property": ["Our DFT code, r²SCAN+rVV10 single point with density of states (14 atoms, 48 k-points, 567-point k-mesh for the density of states, spin-polarised): 3.0 min on 16 vCPUs (AMD EPYC)."]}}